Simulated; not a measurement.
{"formula": "Ca3Au4Ga4", "space_group": "Immm", "property": "plasma frequency and Fermi velocity", "method": {"name": "r²SCAN", "program": "The DFT code and BoltzTraP2 26.3.1", "known_error": "In our tests on 28 metals, its plasma frequencies missed the measured ones by 13% in the median and were mostly too high, most of all in the magnets Fe and FeSn, at 1.7 and 2.6 times the measured."}, "notes": ["BoltzTraP2 interpolated the bands from 2921 irreducible k-points. The sums over the Fermi surface are at 300 K, without spin–orbit coupling. The plasma frequency is Drude's, unscreened. All electrons are taken to have one mean free path λ, which isn't calculated. Correlations that make electrons heavier are left out."], "values": {"plasma_frequency_eV": 4.56, "rms_fermi_velocity_1e5_m_per_s": 6.75, "resistivity_times_mean_free_path_1e-16_ohm_m2": 17.3, "lowest_plasma_frequency_eV": 4.28, "highest_plasma_frequency_eV": 5.0, "resistivity_times_mean_free_path_along_best_axis_1e-16_ohm_m2": 14.9, "resistivity_times_mean_free_path_along_worst_axis_1e-16_ohm_m2": 19.1}, "structure": {"cell": {"a": 4.332, "b": 7.16, "c": 14.622}, "sites": [["Ca", "2a", 0, 0, 0], ["Ca", "4j", 0.5, 0, 0.3719], ["Au", "4h", 0, 0.2006, 0.5], ["Au", "4i", 0, 0, 0.2153], ["Ga", "8l", 0, 0.3053, 0.3293]], "relaxed_in": "r²SCAN", "starting_structure": "a calculated one from the Alexandria database"}, "ground_state": {"method": "r²SCAN", "program": "dft", "energy_above_hull_meV_per_atom": 1, "magnetic_order": "none"}, "notes_on_the_results": {"notes": ["The plasma frequency is 5.00 eV along a, 4.37 along c and 4.28 along b, with a root mean square of 4.56. On their own k-mesh, these sums have 0.36 states per eV and atom at the Fermi level.", "The resistivity times λ is 14.9 × 10⁻¹⁶ Ω m² along a, 18.5 along b and 19.1 along c, with a harmonic mean of 17.3."]}, "run_times": {"this_property": ["r²SCAN single point with band energies, 11 runs (11 atoms, 192 k-points): from 8 s (bands at 77 k-points) to 46 s (bands at 974 k-points) on 16 vCPUs, summing to 5.1 min.", "BoltzTraP2, band interpolation and Boltzmann transport, 5 runs (11 atoms, 7 bands): from 11 s (77 irreducible k-points) to 61 s (2,921 irreducible k-points) on 4 vCPUs (Intel Xeon), summing to 1.9 min.", "Together these used 89 vCPU-minutes."]}}